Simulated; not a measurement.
{"formula": "CdMnIn4Se8", "space_group": "P-4", "property": "magnetic ground state among collinear orders", "method": {"name": "r²SCAN+rVV10", "program": "dft", "known_error": "On insulators without a U in our tests, it told rightly whether a magnet has a net moment or is an antiferromagnet in 124 of 135, missed measured ordered moments by 0.4 μB on average, and gave an order to 9 of 22 that really have none. Its competing phases and elements may have used any of our builds. Put on one zero, their energies agreed within 0.13 meV per atom in nine of ten, but about one magnetic run in fifty ended in another state."}, "notes": ["The moments are spins alone, and a site's is that within a sphere whose radius is about 0.4 of its atom's shortest bond.", "Without a U, the gap in r²SCAN+rVV10 of a compound with moments on an open d shell can be several times too narrow."], "caution": "Some of these results are doubtful; see the notes after them.", "values": {"magnetic_order": "antiferromagnetic", "kind_of_order_is_decided_in_this_method": true, "net_moment_μB_per_formula_unit": 0.0, "site_moments_μB": {"Mn": [4.29, -4.29]}, "list_of_orders": [{"order": "the ground state's order (spins opposed in half of the Mn–Mn pairs at 5.84 Å and all at 11.55 Å)", "energy_meV_per_magnetic_atom": -7.5}, {"order": "spins opposed in half of the Mn–Mn pairs at 5.84 Å and none at 11.55 Å", "energy_meV_per_magnetic_atom": -7.4}, {"order": "spins opposed in all of the Mn–Mn pairs at 5.84 Å and all at 11.55 Å", "energy_meV_per_magnetic_atom": -2.0}, {"order": "spins opposed in all of the Mn–Mn pairs at 5.84 Å and none at 11.55 Å", "energy_meV_per_magnetic_atom": -1.7}, {"order": "parallel spins", "energy_meV_per_magnetic_atom": 0}]}, "structure": {"cell": {"a": 5.836, "c": 11.555}, "sites": [["Cd", "1a", 0, 0, 0], ["Mn", "1d", 0.5, 0.5, 0.5], ["In", "1b", 0, 0, 0.5], ["In", "1c", 0.5, 0.5, 0], ["In", "2g", 0, 0.5, 0.2515], ["Se", "4h", 0.2305, 0.2766, 0.8611], ["Se", "4h", 0.2339, 0.7259, 0.6321]], "relaxed_in": "r²SCAN+rVV10", "starting_structure": "a calculated one, made by putting other elements into a structure from the Materials Project or the Crystallography Open Database and relaxing it with the learned potential PET-OMat"}, "ground_state": {"method": "r²SCAN+rVV10", "program": "dft", "energy_above_hull_meV_per_atom": 2}, "notes_on_the_results": {"notes": ["By their coarse meshes of k-points, the list's energies can be several meV off.", "Spins are opposed in half of the Mn–Mn pairs at 5.84 Å and in all at 8.25 Å. The spins form alternating (101) layers, 5.2 Å apart.", "This is the lowest state found from six collinear starts. The list's distances and energies, per Mn, are from rougher runs with fewer k-points, on the structure relaxed from parallel spins. With the full k-points, and relaxed only where that promised a gain, this state lies 7.3 meV per Mn below parallel spins. Relaxing this order promised next to no gain, so its structure is the one to which the parallel start relaxed. The list leaves out further states, from −0.1 up."]}}